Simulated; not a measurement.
{"material": "amorphous Al₂₉Ta₂₇Hf₂₅Si₁₉ oxide", "nominal_atomic_percent": {"Al": 9.7, "Hf": 8.36, "O": 66.56, "Si": 6.35, "Ta": 9.03}, "how_its_cells_were_made": "The learned potential PET-MAD-S 1.6 cooled 6 melts of about 98 atoms (starting temperature 4100 to 4500 K) at 90 to 99 K/ps, with its pressure corrected to DFT's, to 45% of their starting temperature, and then to 300 K in a few ps. VASP, in r²SCAN+rVV10 without spin, then relaxed each glass's atoms and volume at 0 K. Springs kept the hot anions from pairing. So fast a quench leaves more disorder than a real glass has, and the composition may really crystallise or unmix.", "cell": "Number 3 of 6. One cell's values scatter about the glass's.", "atoms_in_the_cell": {"Al": 9, "Hf": 8, "O": 64, "Si": 6, "Ta": 9}, "structure": {"method": "A learned potential's quench, last relaxed in r²SCAN+rVV10 by our DFT code.", "cubic_cell_side_angstrom": 10.919, "positions_angstrom": {"Al": [[5.09, 5.45, 1.95], [2.06, 4.69, 9.82], [3.29, 4.45, 3.88], [1.17, 8.74, 7.21], [1.55, 10.8, 1.61], [2.45, 0.02, 9.33], [9.38, 10.77, 7.04], [7.88, 10.01, 9.27], [4.92, 1.72, 2.94]], "Hf": [[4.37, 10.01, 5.27], [1.89, 8.15, 10.28], [0.26, 2.59, 8.08], [10.27, 1.87, 4.24], [4.11, 8.85, 1.79], [7.87, 4.84, 4.5], [8.21, 2.08, 9.53], [5.19, 2.22, 5.94]], "O": [[4.31, 2.96, 4.09], [3.0, 10.35, 2.49], [8.06, 9.67, 7.3], [0.43, 5.95, 2.37], [8.93, 0.95, 5.73], [2.2, 7.93, 1.52], [8.92, 1.37, 2.91], [0.96, 0.58, 4.23], [1.66, 1.06, 8.19], [4.22, 0.11, 9.65], [10.82, 7.57, 0.23], [9.45, 6.33, 9.19], [0.2, 9.74, 1.98], [7.32, 0.4, 10.4], [2.23, 6.38, 9.77], [7.27, 7.36, 7.72], [2.5, 9.3, 8.5], [9.2, 3.28, 5.16], [6.29, 9.18, 9.33], [9.12, 2.76, 7.66], [5.41, 7.2, 2.05], [9.07, 7.77, 5.84], [0.11, 10.19, 6.77], [3.69, 4.03, 9.83], [10.36, 2.34, 9.94], [7.95, 3.88, 2.8], [4.48, 3.79, 6.92], [4.26, 7.32, 7.67], [8.39, 5.11, 6.63], [8.84, 8.79, 10.0], [5.9, 4.91, 0.53], [5.32, 0.64, 4.35], [4.93, 9.97, 7.14], [2.39, 9.57, 5.9], [3.93, 8.46, 10.54], [4.55, 8.58, 3.86], [6.89, 3.17, 5.3], [3.5, 4.97, 2.26], [3.61, 5.72, 5.15], [6.17, 6.07, 5.71], [5.54, 10.09, 1.19], [9.1, 0.39, 8.68], [10.57, 3.51, 2.82], [5.88, 5.25, 3.53], [6.46, 1.82, 1.97], [3.41, 1.03, 5.96], [5.88, 5.4, 8.41], [10.89, 8.04, 3.96], [7.67, 4.11, 9.42], [0.46, 2.07, 6.13], [1.25, 4.14, 8.38], [6.53, 8.6, 5.37], [10.18, 5.62, 4.63], [6.0, 2.34, 9.98], [0.69, 7.3, 6.35], [1.04, 4.1, 0.25], [1.58, 4.25, 4.25], [7.85, 6.87, 3.68], [6.85, 1.79, 7.21], [0.88, 1.5, 1.45], [4.17, 1.55, 1.3], [0.3, 8.32, 8.82], [1.77, 10.35, 10.81], [8.7, 2.64, 0.69]], "Si": [[10.46, 7.17, 5.25], [0.31, 4.87, 3.53], [7.95, 2.42, 2.15], [8.17, 2.41, 6.28], [9.98, 7.76, 9.74], [7.69, 8.32, 6.49]], "Ta": [[6.07, 7.17, 3.95], [10.78, 2.87, 0.84], [7.92, 5.66, 8.26], [0.41, 7.91, 2.12], [4.62, 5.7, 6.68], [5.52, 4.15, 9.84], [4.63, 8.93, 8.7], [5.4, 0.7, 0.15], [1.6, 0.48, 5.98]]}}, "density": {"method": "The volume that VASP's r²SCAN+rVV10 gave after the learned potential's quench.", "known_error": "It was 4% from the measured density (root mean square) in 45 oxide glasses and dense films.", "g_per_cm3": 5.73}, "thermal_conductivity": {"method": "Calculated by the harmonic theory of Allen and Feldman, in r²SCAN+rVV10 without spin, by our plane-wave PAW DFT code. That relaxed the cell's atoms again at its volume, to 0.003 eV/Å, and found its force constants by perturbation theory, at 500 eV and Γ. They were interpolated to 4×4×4 wavevectors, with the long-ranged forces of the Born charges. A mode's diffusivity sums its couplings to the others by the heat flux, and we gave that sum's delta function a Gaussian's standard deviation of 1.3 meV, which is four spacings of the lower half of the modes. The modes have Bose–Einstein statistics, and the structure is frozen at every temperature. Anharmonicity, the long free paths of sound waves, any electrons' heat and a film's interfaces are left out.", "known_error": "It usually reads low, and it failed its check on films. For about 55 bulk oxide glasses at room temperature, it gave a median 0.8 of the measured value, and 0.65 to 1.1 for eight in ten. About a quarter of those were measured as diffusivities, which we multiplied by our own heat capacities. For 19 oxide and nitride films the median was 0.8 too, but that range was 0.5 to 1.6, and it predicted the changes between one laboratory's films no better than assuming none. In–Zn and In–Ga–Zn oxides read 0.45 to 0.75, and no oxide of Hf or Zr could be checked. Other temperatures are nearly unchecked, and the cold values can be much lower still, as Si₃N₄'s was at 100 K.", "cautions": ["Some of these results are doubtful; see the notes after them."], "at_300_k_w_per_m_k": 0.642, "along_x_y_and_z_at_300_k_w_per_m_k": [0.644, 0.637, 0.645], "by_temperature_w_per_m_k": {"100 K": 0.327, "150 K": 0.443, "200 K": 0.529, "250 K": 0.594, "300 K": 0.642, "400 K": 0.706, "500 K": 0.745, "600 K": 0.769}, "notes_on_the_results": {"cautions": ["In this cell, some interpolated modes away from Γ are imaginary, and are left out."]}}, "dielectric_response": {"method": "Perturbation theory in r²SCAN+rVV10 by our DFT code, on a shifted 2×2×2 mesh, with the ions' part from the harmonic modes at Γ. One soft mode can dominate that part in a cell.", "known_error": "These weren't themselves checked against measurements. In 356 oxide cells both constants were a median 2% above those of a method in VASP, whose static constant erred by about 25% against measured oxides. That one was 1.6 to 1.8 times too high for five of nine films with much La or Zr, and only 0.4 to 0.6 of the four highest measured constants, those of Nb₂O₅, SrTa₂O₆, LaLuO₃ and a bismuth borate.", "electronic_dielectric_constant": 3.28, "static_dielectric_constant": 10.0, "mean_born_charges_e": {"Al": 2.97, "Hf": 4.7, "O": -2.05, "Si": 3.55, "Ta": 5.09}}, "run_times": ["r²SCAN+rVV10 relaxation, perturbation theory with a field and Allen–Feldman sums in our DFT code (96 atoms): 529 s on 16 vCPUs (AMD EPYC)."]}